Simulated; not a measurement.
{"material": "amorphous SiO₂/largely crystalline HfO₂ with an oxide layer of 75% La and 25% Li", "family": "dipole layers between amorphous silica and largely crystalline hafnia", "design": {"dopant": "La", "codopant": "Li", "share": 25}, "added_cations_1e14_per_cm2": {"La": 5.44, "Li": 1.81}, "method": "Learned potentials made this structure. NEP89 quenched the two films, and PET-MAD relaxed them, and then, with every mass set to 25 u, melted the middle of the stack at 5000 K, held it at 3200 K for 4.5 ps, cooled it to 1400 K in 9 ps and then to 100 K, and relaxed it. r²SCAN at 500 eV (PAW, Γ point, dipole correction) then relaxed it for up to 12 steps, towards 0.12 eV/Å. Atoms tagged 0 stayed where the potentials put them, and those tagged 2 moved as one body. The undoped stacks' and crystalline oxides' values were calculated beforehand in the DFT code, with the same PAW files. A threshold shift is the vacuum step of a blank, which is the same stack with a layer of HfO₂, less this stack's.", "check_against_measurements": "This method missed its check: for six elements, differences between mean shifts were 0.32 V off, where 0.25 was allowed and predicting no change gives 0.44. That supports a large change's direction, and not its size. The other quantities are unchecked. No measured shift was compared for Li.", "limits": "There is no silicon channel, gate metal or fixed charge, and the layer was put at the interface by hand. The potentials have no explicit long-range electrostatics. PET-MAD's energies favour large dipoles more than r²SCAN's do, so it probably exaggerates differences between layers. The slab's free faces can set its gap. The melt's height is fixed by an assumed volume for each oxide, which the added thickness mostly repeats.", "note": "This is one small glass. Its step scatters from glass to glass by 0.6 to 1.2 V, depending on the layer, so only the mean of many is a prediction. A state's shares are as the DFT code divides it among the atoms, and another division would give other shares.", "zero_of_the_shifts": "The blank only adds HfO₂ to HfO₂, which should shift nothing, yet its vacuum step lies 0.26 ± 0.05 V from that of the stack with no layer, for an unknown cause. So the zero of these shifts is unsure by about that much, and those from the blank were mostly more negative than the measured ones.", "threshold_shift_of_all_cells_V": {"mean": -0.738, "standard_error": 0.068, "cells": 127, "mean_from_the_stack_with_no_layer": -0.471}, "r2SCAN": {"vacuum_step_hafnia_less_silica_eV": -0.907, "slab_gap_eV": 4.086, "highest_filled_state_shares": {"O": 0.94, "Si": 0.0, "Hf": 0.04, "La": 0.01, "Li": 0.01}, "lowest_empty_state_shares": {"O": 0.41, "Si": 0.0, "Hf": 0.58, "La": 0.02, "Li": 0.0}, "threshold_shift_V": -0.488, "largest_force_left_eV_per_angstrom": 0.095, "dopants": {"La": {"effective_coordination_number": 5.46, "oxygen_bond_angstrom": 2.421, "share_of_its_oxygens_on_Si": 0.42, "share_of_its_oxygens_on_Hf": 0.69}, "Li": {"effective_coordination_number": 2.4, "oxygen_bond_angstrom": 1.924, "share_of_its_oxygens_on_Si": 0.4, "share_of_its_oxygens_on_Hf": 0.6}}, "Si_O_Si_bridges": 42, "oxygens_on_one_Si": 12, "O_O_bonds": 0}, "structure_from_the_learned_potentials": {"cell_angstrom": [10.5, 10.5, 29.0], "elements": "O O Si O Si O O O O O Si Si O O O O O O O Si O O Si O O O O O Si O O O O Si O Si O Si O O Si O O O Si O O O Si O Si Si Si Si Si O O O O O O O O O Si Si Si Si O Si O Si O O O Hf O O O O O O O Hf Hf O O O O O Hf Hf O O O O O O Hf Hf O O Hf O Hf O O Hf Hf O Hf Hf O O Hf O Hf O O Hf O O O O O O Hf O Hf O O Hf O O O Hf O Hf Hf O O Hf Hf O O O O O La O Li O La O O Li O La La La La O", "tags": "111011001000011111000100110010101011101010011011010000000011000001111111212212121112222111212211112111111221122112221222212122221122111211222112111111111111111111", "positions_angstrom": [[3.914, 3.118, 11.122], [10.294, 4.693, 9.642], [1.299, 0.687, 9.298], [2.556, 7.418, 8.722], [2.742, 0.455, 16.096], [10.486, 1.223, 12.55], [2.048, 0.667, 7.895], [3.734, 3.728, 5.962], [1.296, 9.629, 9.87], [0.396, 8.59, 7.678], [4.088, 7.032, 8.372], [5.14, 9.681, 6.843], [4.251, 5.845, 7.284], [2.811, 1.331, 12.903], [7.95, 1.289, 13.321], [7.57, 3.942, 12.554], [0.146, 7.283, 9.813], [0.196, 6.213, 12.076], [7.866, 5.01, 7.573], [4.957, 4.532, 6.646], [5.914, 10.472, 8.044], [8.365, 10.392, 8.975], [1.022, 4.642, 8.535], [4.654, 8.32, 7.582], [3.716, 9.853, 15.422], [6.422, 9.174, 10.321], [7.579, 8.41, 7.873], [7.849, 2.363, 8.312], [7.818, 2.866, 13.786], [9.134, 9.117, 5.801], [2.184, 1.421, 10.407], [1.551, 3.405, 7.623], [7.004, 4.216, 9.965], [1.189, 8.236, 9.026], [9.031, 9.595, 12.247], [10.069, 6.01, 10.617], [4.425, 8.227, 11.621], [7.139, 3.821, 8.392], [1.764, 4.137, 12.268], [9.204, 5.132, 5.43], [2.831, 4.342, 11.084], [6.347, 9.361, 5.767], [3.873, 10.435, 6.17], [2.297, 4.742, 9.591], [5.401, 9.566, 11.558], [7.524, 7.031, 5.686], [6.084, 5.993, 11.867], [10.381, 1.444, 9.092], [2.306, 0.413, 6.312], [4.576, 0.423, 11.142], [7.704, 5.474, 6.024], [7.001, 9.549, 8.868], [0.225, 5.644, 5.817], [2.143, 3.384, 6.082], [7.676, 8.526, 6.248], [5.615, 3.677, 7.863], [6.231, 4.824, 5.617], [2.024, 1.841, 5.578], [4.942, 6.599, 9.647], [8.472, 1.551, 10.884], [0.423, 7.21, 5.361], [0.58, 5.734, 7.411], [1.295, 9.807, 5.646], [1.266, 4.502, 5.252], [0.193, 8.676, 6.086], [4.757, 6.696, 11.251], [7.266, 4.972, 11.349], [8.763, 1.395, 9.306], [8.482, 6.043, 11.053], [9.006, 0.696, 12.204], [3.458, 5.784, 11.65], [3.444, 1.564, 11.46], [9.224, 7.023, 21.913], [0.457, 7.324, 14.378], [7.474, 9.776, 23.686], [5.726, 8.487, 23.306], [6.756, 5.64, 17.722], [2.228, 4.503, 21.723], [4.079, 0.558, 20.044], [3.978, 2.093, 23.745], [0.575, 0.595, 20.129], [9.429, 9.854, 18.836], [4.187, 6.447, 17.229], [9.23, 3.244, 23.311], [0.475, 0.659, 22.212], [5.732, 4.495, 21.726], [0.48, 2.093, 23.74], [2.689, 2.557, 19.126], [9.286, 7.471, 17.813], [8.273, 9.152, 15.572], [9.224, 8.488, 23.305], [9.181, 1.325, 19.402], [3.971, 9.777, 23.681], [7.475, 7.335, 23.733], [10.418, 3.069, 19.712], [2.057, 7.792, 16.862], [7.408, 0.559, 20.123], [4.059, 5.679, 19.982], [7.476, 5.904, 22.206], [7.393, 7.329, 16.785], [8.311, 6.341, 15.391], [7.588, 3.371, 19.326], [5.759, 9.782, 19.514], [3.392, 6.919, 14.128], [2.201, 9.957, 19.613], [3.973, 7.337, 23.732], [3.976, 4.532, 23.678], [2.892, 7.004, 18.677], [9.137, 4.663, 19.552], [0.471, 9.778, 23.677], [3.974, 5.906, 22.206], [3.805, 7.797, 15.792], [2.004, 5.16, 18.109], [7.48, 2.091, 23.747], [3.976, 0.659, 22.219], [0.477, 4.534, 23.674], [1.756, 6.047, 13.424], [5.73, 9.746, 21.728], [2.226, 7.025, 21.908], [5.73, 3.241, 23.313], [2.228, 1.773, 21.924], [9.059, 1.49, 17.451], [5.725, 7.019, 21.916], [0.326, 5.754, 20.12], [2.223, 9.749, 21.723], [9.228, 4.498, 21.723], [2.229, 3.245, 23.309], [5.729, 1.77, 21.931], [4.194, 1.751, 18.175], [5.658, 0.357, 17.832], [9.226, 1.774, 21.927], [7.477, 0.656, 22.22], [9.505, 4.592, 17.621], [1.513, 4.787, 14.887], [7.627, 5.964, 20.138], [2.225, 8.489, 23.302], [1.291, 8.25, 19.364], [5.916, 4.863, 19.38], [0.475, 5.908, 22.201], [7.48, 4.532, 23.681], [9.22, 9.748, 21.726], [9.025, 8.162, 19.625], [1.683, 4.044, 19.717], [0.476, 7.338, 23.728], [5.818, 8.223, 15.909], [6.595, 2.696, 14.844], [4.006, 8.618, 19.277], [3.563, 1.867, 16.229], [7.708, 3.486, 16.761], [1.282, 0.59, 15.427], [3.66, 4.637, 17.105], [6.091, 9.651, 12.988], [8.879, 7.651, 13.438], [9.154, 3.276, 14.606], [7.133, 8.369, 19.02], [1.401, 0.084, 12.248], [5.136, 3.503, 18.108], [10.086, 9.908, 16.632], [6.223, 10.476, 15.071], [1.035, 2.606, 14.038], [0.294, 6.066, 16.451], [2.508, 0.133, 17.708]]}, "structure_after_r2SCAN": {"cell_angstrom": [10.5, 10.5, 29.0], "elements": "O O Si O Si O O O O O Si Si O O O O O O O Si O O Si O O O O O Si O O O O Si O Si O Si O O Si O O O Si O O O Si O Si Si Si Si Si O O O O O O O O O Si Si Si Si O Si O Si O O O Hf O O O O O O O Hf Hf O O O O O Hf Hf O O O O O O Hf Hf O O Hf O Hf O O Hf Hf O Hf Hf O O Hf O Hf O O Hf O O O O O O Hf O Hf O O Hf O O O Hf O Hf Hf O O Hf Hf O O O O O La O Li O La O O Li O La La La La O", "tags": "111011001000011111000100110010101011101010011011010000000011000001111111212212121112222111212211112111111221122112221222212122221122111211222112111111111111111111", "positions_angstrom": [[3.965, 3.21, 11.01], [10.313, 4.678, 9.658], [1.315, 0.69, 9.308], [2.556, 7.418, 8.722], [2.953, 0.849, 16.023], [10.551, 1.436, 12.522], [2.048, 0.667, 7.895], [3.734, 3.728, 5.962], [1.312, 9.632, 9.857], [0.396, 8.59, 7.678], [4.088, 7.032, 8.372], [5.14, 9.681, 6.843], [4.251, 5.845, 7.284], [2.904, 1.501, 12.861], [8.052, 1.494, 13.338], [7.614, 4.068, 12.515], [0.163, 7.279, 9.809], [0.207, 6.219, 12.078], [7.866, 5.01, 7.573], [4.957, 4.532, 6.646], [5.914, 10.472, 8.044], [8.36, 10.404, 8.977], [1.022, 4.642, 8.535], [4.654, 8.32, 7.582], [3.908, 10.229, 15.352], [6.453, 9.203, 10.332], [7.579, 8.41, 7.873], [7.849, 2.363, 8.312], [7.929, 3.078, 13.782], [9.134, 9.117, 5.801], [2.209, 1.454, 10.389], [1.551, 3.405, 7.623], [6.999, 4.262, 9.951], [1.189, 8.236, 9.026], [9.118, 9.781, 12.238], [10.093, 6.011, 10.617], [4.468, 8.337, 11.617], [7.139, 3.821, 8.392], [1.855, 4.264, 12.224], [9.204, 5.132, 5.43], [2.901, 4.442, 11.03], [6.347, 9.361, 5.767], [3.873, 10.435, 6.17], [2.318, 4.816, 9.552], [5.442, 9.682, 11.552], [7.524, 7.031, 5.686], [6.127, 6.097, 11.846], [10.392, 1.435, 9.092], [2.306, 0.413, 6.312], [4.62, 0.515, 11.063], [7.704, 5.474, 6.024], [7.001, 9.549, 8.868], [0.225, 5.644, 5.817], [2.143, 3.384, 6.082], [7.676, 8.526, 6.248], [5.615, 3.677, 7.863], [6.231, 4.824, 5.617], [2.024, 1.841, 5.578], [4.987, 6.666, 9.633], [8.486, 1.636, 10.865], [0.423, 7.21, 5.361], [0.58, 5.734, 7.411], [1.295, 9.807, 5.646], [1.266, 4.502, 5.252], [0.193, 8.676, 6.086], [4.812, 6.815, 11.234], [7.285, 5.067, 11.303], [8.772, 1.404, 9.301], [8.5, 6.119, 10.981], [9.084, 0.877, 12.203], [3.504, 5.902, 11.598], [3.498, 1.662, 11.398], [9.441, 7.61, 21.838], [0.64, 7.61, 14.191], [7.692, 10.363, 23.612], [5.944, 9.074, 23.232], [6.952, 6.153, 17.667], [2.446, 5.09, 21.648], [4.305, 1.151, 19.947], [4.196, 2.68, 23.67], [0.809, 1.164, 20.054], [9.621, 10.372, 18.842], [4.373, 6.933, 17.176], [9.448, 3.831, 23.236], [0.693, 1.246, 22.137], [5.95, 5.082, 21.651], [0.697, 2.68, 23.665], [2.875, 3.126, 18.933], [9.528, 7.967, 17.769], [8.428, 9.58, 15.636], [9.442, 9.075, 23.23], [9.403, 1.858, 19.347], [4.189, 10.364, 23.606], [7.693, 7.922, 23.658], [10.638, 3.628, 19.66], [2.251, 8.279, 16.761], [7.602, 1.125, 20.051], [4.262, 6.228, 19.914], [7.693, 6.491, 22.132], [7.607, 7.846, 16.728], [8.5, 6.75, 15.372], [7.793, 3.93, 19.279], [5.978, 10.329, 19.437], [3.505, 7.149, 14.086], [2.421, 10.508, 19.556], [4.191, 7.924, 23.658], [4.194, 5.119, 23.604], [3.094, 7.562, 18.601], [9.352, 5.208, 19.476], [0.689, 10.365, 23.602], [4.192, 6.493, 22.132], [3.982, 8.171, 15.658], [2.184, 5.711, 18.064], [7.698, 2.678, 23.673], [4.194, 1.246, 22.144], [0.695, 5.121, 23.599], [1.895, 6.245, 13.338], [5.947, 10.333, 21.653], [2.444, 7.612, 21.834], [5.948, 3.828, 23.238], [2.446, 2.36, 21.85], [9.282, 2.016, 17.408], [5.943, 7.606, 21.842], [0.527, 6.321, 20.049], [2.441, 10.336, 21.648], [9.446, 5.085, 21.648], [2.446, 3.832, 23.234], [5.947, 2.357, 21.856], [4.397, 2.258, 18.05], [5.856, 0.839, 17.721], [9.444, 2.361, 21.852], [7.695, 1.243, 22.145], [9.706, 5.082, 17.549], [1.614, 5.07, 14.838], [7.854, 6.547, 20.063], [2.442, 9.076, 23.227], [1.494, 8.82, 19.27], [6.128, 5.39, 19.306], [0.693, 6.495, 22.126], [7.698, 5.119, 23.606], [9.438, 10.336, 21.651], [9.234, 8.648, 19.573], [1.904, 4.576, 19.658], [0.694, 7.925, 23.654], [5.987, 8.575, 15.8], [6.743, 2.954, 14.876], [4.218, 9.162, 19.248], [3.771, 2.262, 16.095], [7.89, 3.977, 16.706], [1.477, 0.935, 15.374], [3.833, 5.139, 17.09], [6.149, 9.846, 12.956], [9.022, 7.803, 13.331], [9.274, 3.562, 14.527], [7.345, 8.919, 18.916], [1.478, 0.301, 12.36], [5.358, 4.005, 18.038], [10.274, 10.35, 16.654], [6.367, 10.841, 15.024], [1.106, 2.881, 13.997], [0.521, 6.532, 16.373], [2.722, 0.607, 17.637]]}, "run_times": ["melt and quench of 2 cells with the learned potential PET-MAD, 64 runs (162 atoms): 2,010 to 5,324 s each on 4 vCPUs (AMD EPYC, Intel Xeon).", "r²SCAN relaxation, 127 runs (162 atoms): 122 to 1,111 s each on 16 vCPUs (AMD EPYC, Intel Xeon).", "HSE06 single point, 4 runs (162 atoms): 418 to 564 s each on 16 vCPUs (AMD EPYC)."]}